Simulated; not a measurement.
{"formula": "Bi2InCrO6", "space_group": "P2_1/c", "property": "surface energy and band edges", "of": {"face": "(1 0 -1)", "termination": "O, with O at 0.74 Å beneath it as cut"}, "method": {"name": "r²SCAN+U (U = 1 eV on Cr) on a slab, with HSE06 for the band edges that are marked so", "program": "dft", "known_error": "Magnets with a gap are untested, and on ten faces of other crystals ionisation energies were on average 0.8 eV too low in r²SCAN and 0.4 eV off in HSE06, and up to 1.7 and 1.1 too low. No slab in those tests had a U."}, "notes": ["The slab was started in the crystal's magnetic order, and no other was tried at the face.", "The band edges are the crystal's own, and leave out the face's states in the gap.", "The moments are sizes, for each element's outermost atoms, however deep those lie. Each is within a sphere whose radius is about 0.4 of its atom's shortest bond, so a change in that bond at the face changes the value by that alone.", "The cut isn't flat, but goes round some atoms.", "With a U, the d or f electrons at a face may have several states, and no other was sought.", "The slab is bare and stoichiometric. A learned potential (PET-OMat) chose its cut and starting positions, from which r²SCAN+U relaxed it, with its middle held. A reconstruction may have been missed.", "The remaining notes are on the crystal's structure and ground state.", "In our tests on oxides, the gap in r²SCAN with a U missed measured ones by 0.5 eV on average, and was about as often too wide as too narrow.", "With spin–orbit coupling a gap in r²SCAN+U is usually too narrow, so it needn't be nearer the real one than the gap without.", "r²SCAN+U can choose the wrong magnetic order, or give one to a crystal that really has none."], "caution": "Some of these results are doubtful; see the notes after them.", "structure": {"cell": {"a": 5.473, "b": 5.841, "c": 9.632, "beta": 124.46}, "sites": [["Bi", "4e", 0.2348, 0.0469, 0.7448], ["In", "2a", 0, 0, 0], ["Cr", "2d", 0.5, 0, 0.5], ["O", "4e", 0.1452, 0.1785, 0.4554], ["O", "4e", 0.2692, 0.7047, 0.4443], ["O", "4e", 0.3722, 0.0371, 0.2605]], "relaxed_in": "r²SCAN+U (U = 1 eV on Cr)", "starting_structure": "a calculated one from the Alexandria database", "slab": {"atoms": 60, "thickness_A": 16.4, "surface_cell": {"a": 5.84, "b": 7.94, "gamma": 90.0}}}, "values": {"surface_energy_J_per_m2": 1.06, "ionisation_energy_eV": 4.96, "electron_affinity_eV": 3.07, "ionisation_energy_hse06_eV": 5.53, "electron_affinity_hse06_eV": 2.73, "gap_at_face_eV": 1.22, "empty_surface_states_below_conduction_bottom_eV": 0.67, "tensile_surface_stress_averaged_over_directions_N_per_m": 1.6, "outer_atoms_move_out_from_slab_middle_A": {"O": -0.29}, "moment_within_spheres_of_topmost_atoms_μB": {"Cr": 2.37}, "their_moment_within_spheres_in_the_crystal_μB": {"Cr": 2.46}}, "ground_state": {"method": "r²SCAN+U", "program": "dft", "energy_above_hull_meV_per_atom": 45, "magnetic_order": "ferromagnetic", "kind_of_order_is_decided_in_this_method": false}, "notes_on_the_results": {"notes": ["Relaxing forms new Bi–O bonds of 2.17 Å in place of severed ones.", "It moves Bi atoms by up to 1.3 Å, so the values are of a face that has rearranged, and may no longer end as it was cut.", "The cut breaks 12.9 Bi–O (2.23 to 2.66 Å) and 8.6 In–O (2.17 to 2.19 Å) bonds per nm², besides 4.3 Bi–O (2.71 Å) contacts, for the two new faces together.", "The values leave out spin–orbit coupling, which takes the crystal's gap from 1.89 to 1.69 eV, and can move both band edges.", "Another cut of this face gives 1.01 J/m².", "The remaining notes are on the crystal's structure and ground state.", "The magnetic order is undecided, since the lowest states are too close to rank with confidence.", "The gap depends on the order: in r²SCAN+U and on the same k-points, another state, with opposed spins and no net moment, has a gap that is 0.30 eV wider."]}, "run_times": {"this_property": ["The learned potential PET-OMat, first guess at the structure, which DFT may not use (20 atoms): 10 s on 4 vCPUs (AMD EPYC).", "The learned potential PET-OMat, screening and relaxations of candidate slabs, 3 runs (at most 96 atoms): from 59 s (1 face) to 4.3 min (14 faces) on 16 vCPUs, summing to 6.3 min.", "r²SCAN+U relaxation in a fixed cell, 8 runs (9 k-points, spin-polarised, cell with vacuum): from 53 s (60 atoms, 8 steps) to 2.2 min (60 atoms, 7 steps) on 16 vCPUs, summing to 13 min.", "r²SCAN+U single point, 15 runs (spin-polarised): from 13 s (20 atoms, 60 k-points) to 1.8 min (60 atoms, 16 k-points, cell with vacuum) on 16 vCPUs, summing to 13 min.", "r²SCAN+U single point with band energies, 4 runs (60 atoms, spin-polarised, cell with vacuum): from 3.9 min (12 k-points, bands at 22 k-points) to 6.5 min (12 k-points, bands at 29 k-points) on 16 vCPUs (Intel Xeon), summing to 21 min.", "r²SCAN+U single point with band energies (20 atoms, 36 k-points, bands at 1 k-point, spin-polarised): 32 s on 4 vCPUs (Intel Xeon).", "HSE06 single point with band energies (20 atoms, 36 k-points, bands at 4 k-points, spin-polarised): 2.1 min on 16 vCPUs (Intel Xeon).", "HSE06 single point, 4 runs (40 atoms, spin-polarised, cell with vacuum): from 3.9 min (9 k-points) to 6.2 min (6 k-points) on 16 vCPUs (Intel Xeon), summing to 21 min.", "Together these used 20 vCPU-hours.", "These runs were for 4 cuts of its faces together."]}}